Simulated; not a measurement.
{"formula": "NaYRuH6", "space_group": "F-43m", "property": "point defect", "of": {"defect": "Pr on Na's site"}, "method": {"name": "HSE06 supercell at one k-point, with the atoms held where r²SCAN left them after a search in PBEsol, and corrected for its size, with the 4f electrons of Pr held in the core, as many as Pr³⁺ has", "program": "VASP 6.6.1, with our DFT code for the band gap and the permittivities, and pydefect 0.10.1 for the correction", "known_error": "This sort of defect wasn't checked systematically, but donors' levels deeper than 0.1 eV were 0.3 eV from measured ones on average, and anion vacancies' 0.5 eV; any level at which the 4f shell of Pr gains or loses an electron is missing, and so is any charge that needs one."}, "notes": ["Each charge's spin was chosen at a k-point that splits degenerate levels, and in PBEsol unless another came close there, so a higher one may be the true one. Only the nearest neighbours are listed, so longer bonds may be left out.", "In such a compound of Ru, HSE06's gap may be too wide as well as too narrow, and the levels' depths err with it.", "The remaining notes are on the crystal's structure and ground state.", "The gap in r²SCAN is typically 20 to 30% too narrow, by our tests."], "caution": "Some of these results are doubtful; see the notes after them.", "structure": {"cell": {"a": 6.994}, "sites": [["Na", "4a", 0, 0, 0], ["Y", "4b", 0.5, 0.5, 0.5], ["Ru", "4c", 0.25, 0.25, 0.25], ["H", "24g", 0.0075, 0.25, 0.25]], "relaxed_in": "r²SCAN", "starting_structure": "a calculated one, made by putting other elements into a structure from the Materials Project or the Crystallography Open Database and relaxing it with the learned potential PET-OMat"}, "values": {"host_band_gap_eV": 3.95, "stable_charges": [2, 1, 0], "transition_levels": [{"charges": "+2/+1", "above_valence_band_eV": 3.41, "below_conduction_band_eV": 0.53}, {"charges": "+1/0", "above_valence_band_eV": null, "below_conduction_band_eV": null}]}, "ground_state": {"method": "r²SCAN", "program": "our DFT code", "energy_above_hull_meV_per_atom": 0, "magnetic_order": "none"}, "notes_on_the_results": {"notes": ["Charges from +2 to −4 were calculated, in a supercell of 72 atoms whose images lie 9.9 Å apart. There, at one mean-value k-point, away from Γ, VASP relaxed 30 defect structures with PBEsol, and then, with r²SCAN, the best at each charge that the defect held. A relaxation stops, often at its first step in the second functional, once it is predicted to gain under 4 meV more in the first or 8 meV in the second, and that gain is counted. One that runs out of steps may have up to 50 meV left. The size correction (after Kumagai and Oba) uses a static permittivity of 11.8.", "VASP then ran HSE06 on three of the defect's structures and on the perfect cell, with the atoms held. Those are the states that were stable in r²SCAN or might become so, and the hybrid hasn't tested any other charge. The valence-band top is the perfect cell's highest level, moved by r²SCAN's step from its k-point to the true top, and the gap of 3.9 eV is HSE06's by our DFT code.", "A carrier is widely spread in the hybrid. In so small a cell its exchange with itself and the size correction then make its level too deep, so that isn't settled.", "As the Fermi level rises through the gap, the defect's charge goes from +2 to +1, then 0. (+2/+1) lies 3.41 eV above the valence-band top and 0.53 eV below the conduction-band bottom. (+1/0) isn't settled, and came out 3.85 eV above the valence-band top and 0.10 eV below the conduction-band bottom. No negative state was found to be stable in the gap.", "Counting from the valence-band top, the study from r²SCAN's energies, in the same gap, has (+2/+1) at 3.34 eV; (+1/0) not settled. Not all of that study's levels are settled.", "At a charge of +2, it has 12 H at 2.50 Å and 4 Ru at 3.00 Å, where Na had 12 H at 2.47 Å and 4 Ru at 3.03 Å. At a charge of +1, with one unpaired electron and 70% of the atoms' spin on four Ru, one Pr and one Y, it has 12 H at 2.48 to 2.51 Å and 4 Ru at 3.00 Å, where Na had 12 H at 2.47 Å and 4 Ru at 3.03 Å. At a charge of 0, with two unpaired electrons and 58% of the atoms' spin on four Ru and one Pr, it has 12 H at 2.48 to 2.50 Å and 4 Ru at 3.01 Å, where Na had 12 H at 2.47 Å and 4 Ru at 3.03 Å.", "At a charge of 0 a carrier has a wide orbital, which in so small a cell gains up to 0.19 eV too much by exchange with itself, so it may be bound that much less.", "The 4f electrons of Pr are held in the core, so any band edge, level or trapping that they would bring is left out. This method has missed carriers that trap themselves on low-spin Co in its oxides, so it may miss one on Ru here, and a level near a band edge may in truth be deeper."]}, "run_times": {"this_property": ["Our DFT code, r²SCAN single point (9 atoms, 5×5×5 k-mesh): 5 s on 4 vCPUs (Intel Xeon).", "Our DFT code, HSE06 single point with band energies (9 atoms, 5×5×5 k-mesh, bands at 3 k-points): 11 s on 16 vCPUs (Intel Xeon).", "Our DFT code, r²SCAN single point with band energies (9 atoms, 6×6×6 k-mesh, bands at 4 k-points): 8 s on 4 vCPUs (Intel Xeon).", "Our DFT code, r²SCAN DFPT Γ-point phonons, permittivity and Born charges with their ground state (9 atoms, 6×6×6 k-mesh, further k-points of its own for the field's response): 20 s on 16 vCPUs (Intel Xeon).", "pydefect, finite-size charge corrections, 32 runs: 1 to 3 s each on 4 vCPUs (AMD EPYC), summing to 63 s.", "Its runs, timed or not, include those on the perfect crystal, and the semilocal search for the defect's structures."]}}